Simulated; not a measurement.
{"formula": "K2FeC4O4", "space_group": "Fddd", "property": "phonon spectrum", "method": {"name": "harmonic phonons by finite displacements in r²SCAN", "program": "The DFT code for the forces and phonopy 4.13 for the interpolation, with our own scripts for the force constants and sums", "known_error": "In our tests of r²SCAN on insulators without moments, the highest optical frequency at Γ, without any longitudinal shift, was typically 1.3% from the measured one (91 crystals) and the entropy at 298 K 1.2% (62), with nine in ten within about 6 and 4%, but one soft polar mode was 30% too low."}, "notes": ["The force constants are from frozen waves at 5 distinct wavevectors, on a superlattice that is at least 11 Å across. 2 further waves were calculated apart, and the interpolation doesn't use them.", "The LO–TO splitting is from Born charges and ε∞ found by perturbation theory with r²SCAN.", "The sums over the modes are given whether or not the crystal survives to each temperature, and leave out anharmonicity and thermal expansion.", "An instability between the calculated wavevectors could be missed, as could a weak one to a uniform strain.", "The Debye temperature is that of a Debye spectrum with the same mean frequency, and can lie far from the usual one, which rests on the sound waves.", "Wavevectors q are in the reciprocal axes of the conventional cell. After ≡ comes the shortest equivalent one.", "The remaining notes are on the crystal's structure and ground state.", "The gap in r²SCAN is typically 20 to 30% too narrow, by our tests."], "caution": "Some of these results are doubtful; see the notes after them.", "structure": {"origin_choice": 2, "cell": {"a": 5.538, "b": 11.521, "c": 22.958}, "sites": [["K", "16g", 0.125, 0.125, 0.4483], ["Fe", "8a", 0.125, 0.125, 0.125], ["C", "32h", 0.0739, 0.3009, 0.3305], ["O", "32h", 0.0327, 0.2552, 0.9501]], "relaxed_in": "r²SCAN", "starting_structure": "a measured one from the Crystallography Open Database"}, "values": {"has_imaginary_modes": false, "highest_frequency_cm-1": 1934, "optical_frequencies_at_gamma_cm-1": [28, 49, 50, 59, 66, 72, 77, 90, 91, 94, 95, 95, 95, 104, 105, 115, 117, 123, 123, 129, 135, 135, 136, 151, 153, 154, 155, 156, 160, 163, 169, 390, 390, 401, 401, 406, 408, 512, 513, 561, 562, 575, 577, 579, 582, 583, 584, 591, 591, 670, 671, 687, 697, 702, 703, 1749, 1766, 1767, 1780, 1790, 1864, 1920, 1927], "frequencies_at_zone_boundary_cm-1": {"q = (0, 0, 1)": [22, 22, 25, 25, 49, 49, 61, 61, 67, 67, 87, 87, 92, 92, 108, 108, 115, 115, 117, 117, 121, 121, 128, 128, 143, 143, 152, 152, 154, 154, 162, 162, 166, 166, 390, 390, 401, 401, 407, 407, 513, 513, 562, 562, 576, 576, 582, 582, 584, 584, 591, 591, 670, 670, 700, 700, 702, 702, 1755, 1755, 1776, 1776, 1869, 1869, 1924, 1924], "q = (1/2, 1/2, 1/2)": [41, 42, 55, 55, 56, 66, 69, 70, 76, 79, 80, 83, 88, 89, 98, 100, 103, 110, 110, 114, 117, 122, 128, 129, 131, 133, 136, 141, 151, 152, 160, 160, 165, 168, 392, 393, 398, 398, 407, 408, 511, 512, 562, 563, 573, 574, 577, 578, 580, 581, 596, 597, 683, 684, 685, 691, 700, 702, 1781, 1793, 1802, 1804, 1828, 1828, 1929, 1932], "q = (1, 0, 0) ≡ (0, 1, 1)": [43, 43, 57, 57, 68, 68, 75, 75, 78, 78, 88, 88, 95, 95, 96, 96, 107, 107, 121, 121, 126, 126, 128, 128, 131, 131, 137, 137, 139, 139, 165, 165, 171, 171, 391, 391, 400, 400, 408, 408, 513, 513, 564, 564, 573, 573, 580, 580, 582, 582, 590, 590, 672, 672, 689, 689, 714, 714, 1775, 1775, 1798, 1798, 1828, 1828, 1921, 1921], "q = (0, 1, 0)": [46, 46, 59, 59, 64, 64, 71, 71, 84, 84, 90, 90, 91, 91, 95, 95, 110, 110, 120, 120, 121, 121, 129, 129, 133, 133, 137, 137, 139, 139, 165, 165, 171, 171, 391, 391, 400, 400, 408, 408, 513, 513, 564, 564, 573, 573, 580, 580, 582, 582, 590, 590, 672, 672, 691, 691, 714, 714, 1769, 1769, 1811, 1811, 1822, 1822, 1921, 1921]}, "dispersion_cm-1": {"(ζ, 0, 0)": {"ζ = 0": [0, 0, 0, 28, 49, 50, 59, 66, 72, 77, 90, 91, 94, 95, 95, 95, 104, 111, 116, 117, 123, 123, 129, 135, 135, 136, 153, 154, 155, 156, 160, 163, 169, 177, 390, 390, 401, 401, 406, 408, 512, 513, 561, 562, 575, 577, 579, 582, 583, 583, 591, 598, 670, 686, 687, 697, 702, 703, 1766, 1767, 1780, 1790, 1864, 1873, 1920, 1927], "ζ = 1/2*": [43, 44, 50, 52, 55, 58, 70, 72, 74, 79, 82, 86, 88, 93, 97, 101, 108, 108, 110, 111, 116, 120, 125, 127, 134, 134, 143, 144, 147, 148, 161, 164, 164, 167, 392, 393, 398, 398, 407, 408, 508, 513, 561, 563, 573, 574, 577, 579, 580, 580, 596, 598, 682, 683, 686, 692, 698, 702, 1774, 1794, 1810, 1810, 1822, 1824, 1930, 1931], "ζ = 1": [43, 43, 57, 57, 68, 68, 75, 75, 78, 78, 88, 88, 95, 95, 96, 96, 107, 107, 121, 121, 126, 126, 128, 128, 131, 131, 137, 137, 139, 139, 165, 165, 171, 171, 391, 391, 400, 400, 408, 408, 513, 513, 564, 564, 573, 573, 580, 580, 582, 582, 590, 590, 672, 672, 689, 689, 714, 714, 1775, 1775, 1798, 1798, 1828, 1828, 1921, 1921]}, "(0, ζ, 0)": {"ζ = 0": [0, 0, 0, 28, 49, 50, 61, 66, 72, 77, 90, 91, 94, 95, 95, 103, 104, 105, 115, 123, 123, 124, 129, 135, 135, 136, 151, 154, 155, 156, 160, 163, 169, 176, 390, 390, 401, 401, 406, 408, 512, 513, 562, 565, 575, 577, 579, 582, 583, 583, 591, 591, 670, 671, 687, 702, 703, 716, 1749, 1766, 1780, 1790, 1833, 1864, 1920, 1927], "ζ = 1/2*": [23, 40, 47, 51, 53, 57, 63, 67, 67, 79, 84, 92, 92, 93, 102, 107, 110, 110, 113, 116, 116, 125, 129, 133, 136, 137, 140, 141, 149, 157, 163, 165, 170, 172, 390, 391, 400, 401, 407, 408, 512, 513, 563, 565, 574, 575, 580, 581, 582, 583, 590, 592, 670, 672, 688, 698, 708, 716, 1755, 1779, 1784, 1797, 1831, 1846, 1921, 1923], "ζ = 1": [46, 46, 59, 59, 64, 64, 71, 71, 84, 84, 90, 90, 91, 91, 95, 95, 110, 110, 120, 120, 121, 121, 129, 129, 133, 133, 137, 137, 139, 139, 165, 165, 171, 171, 391, 391, 400, 400, 408, 408, 513, 513, 564, 564, 573, 573, 580, 580, 582, 582, 590, 590, 672, 672, 691, 691, 714, 714, 1769, 1769, 1811, 1811, 1822, 1822, 1921, 1921]}, "(0, 0, ζ)": {"ζ = 0": [0, 0, 0, 28, 49, 50, 59, 66, 72, 77, 90, 91, 94, 95, 95, 104, 105, 115, 117, 118, 123, 123, 135, 135, 136, 139, 151, 153, 154, 155, 160, 163, 163, 169, 390, 390, 401, 401, 406, 408, 512, 513, 561, 562, 575, 577, 582, 583, 583, 585, 591, 591, 670, 671, 697, 702, 702, 703, 1749, 1766, 1767, 1780, 1864, 1874, 1920, 1927], "ζ = 1/2*": [12, 12, 25, 28, 38, 59, 59, 67, 70, 70, 82, 93, 93, 93, 105, 107, 107, 116, 117, 119, 122, 122, 131, 131, 140, 142, 151, 152, 154, 154, 161, 162, 164, 168, 390, 390, 401, 401, 407, 408, 513, 513, 561, 562, 575, 577, 582, 583, 584, 585, 591, 591, 670, 670, 698, 701, 702, 703, 1751, 1760, 1772, 1779, 1865, 1873, 1921, 1926], "ζ = 1": [22, 22, 25, 25, 49, 49, 61, 61, 67, 67, 87, 87, 92, 92, 108, 108, 115, 115, 117, 117, 121, 121, 128, 128, 143, 143, 152, 152, 154, 154, 162, 162, 166, 166, 390, 390, 401, 401, 407, 407, 513, 513, 562, 562, 576, 576, 582, 582, 584, 584, 591, 591, 670, 670, 700, 700, 702, 702, 1755, 1755, 1776, 1776, 1869, 1869, 1924, 1924]}}, "density_of_states": {"bin_width_cm-1": 100, "percent_of_modes": [22, 29, 0, 5, 4, 18, 6, 3, 0, 0, 0, 0, 0, 0, 0, 0, 0, 5, 4, 3]}, "mean_frequency_cm-1": 479, "mean_frequency_by_element_cm-1": {"K": 106, "Fe": 361, "C": 738, "O": 435}, "debye_temperature_of_the_mean_frequency_K": 918, "widest_gap_cm-1": 1033, "branch_groups": [{"branches": 34, "range_cm-1": [0, 177], "kinetic_energy_percent": {"O": 44, "K": 35, "C": 11}}, {"branches": 6, "range_cm-1": [390, 408], "kinetic_energy_percent": {"C": 78, "O": 21}}, {"branches": 2, "range_cm-1": [508, 514], "kinetic_energy_percent": {"O": 62, "C": 38}}, {"branches": 2, "range_cm-1": [561, 565], "kinetic_energy_percent": {"C": 52, "O": 43}}, {"branches": 8, "range_cm-1": [572, 598], "kinetic_energy_percent": {"C": 75, "O": 22}}, {"branches": 6, "range_cm-1": [670, 716], "kinetic_energy_percent": {"C": 42, "Fe": 41, "O": 17}}, {"branches": 6, "range_cm-1": [1749, 1874], "kinetic_energy_percent": {"C": 63, "O": 37}}, {"branches": 2, "range_cm-1": [1920, 1934], "kinetic_energy_percent": {"C": 63, "O": 37}}], "zero_point_energy_meV_per_atom": 89.0, "vibrational_free_energy_meV_per_atom": {"50 K": 88, "100 K": 84, "200 K": 69, "298 K": 46, "600 K": -58, "1000 K": -247}, "vibrational_entropy_J_per_K_mol_atoms": {"50 K": 4.1, "100 K": 10.2, "200 K": 19.1, "298 K": 25.7, "600 K": 39.4, "1000 K": 50.8}, "isochoric_heat_capacity_J_per_K_mol_atoms": {"50 K": 6.5, "100 K": 10.8, "200 K": 15.1, "298 K": 17.7, "600 K": 21.3, "1000 K": 23.2}, "isochoric_specific_heat_at_298_K_J_per_g_K": 0.793, "mean_on_site_force_constant_N_per_m": {"K": 31, "Fe": 729, "C": 635, "O": 473}, "rms_displacement_along_one_axis_at_298_K_Å": null, "rms_displacement_along_one_axis_at_0_K_Å": null, "rms_displacement_by_axis_at_298_K_Å": null}, "ground_state": {"method": "r²SCAN", "program": "dft", "energy_above_hull_meV_per_atom": 330, "magnetic_order": "none"}, "notes_on_the_results": {"notes": ["No mode is imaginary at the wavevectors that were calculated. Between them the interpolation dips to 18i cm⁻¹ in a few modes, which is probably its own error. Calculated directly at q = (1/4, 3/4, 3/4), where it gave 17i, the lowest mode is 35 cm⁻¹. At its other dips, calculated directly, the lowest mode is 13 cm⁻¹ at q = (0, 1/4, 1/4) and 28 cm⁻¹ at q = (1/4, 0, 1/4).", "The optical frequencies at Γ are without the shift of the longitudinal modes, which takes none above the highest.", "The zone's boundary is listed only where a wave doubles the cell. The softest mode there has 34% of its kinetic energy on K, 27% on O, 21% on Fe and 18% on C, and moves the atoms mostly along a.", "The displacements are unsettled and may be far off, and the sums at 50 to 200 K are less sure than the rest, since they rest on the longest waves, which the interpolation makes too soft.", "The dispersion's lines are in the reciprocal axes of the conventional cell, and run from Γ up to the wave that doubles the primitive cell. A point with * is interpolated, which is least sure for the lowest branches, and can make a real mode imaginary. At ζ = 0 the longitudinal modes have their shift for that direction. Here the interpolation may well make the lowest modes too soft."]}, "run_times": {"this_property": ["r²SCAN single point, 22 runs (22 atoms): from 19 s to 50 s (both of those: 32 k-points) on 4 vCPUs (Intel Xeon), summing to 12 min.", "r²SCAN single point, 127 runs: from 12 s (44 atoms, 16 k-points) to 3.6 min (176 atoms, 8 k-points) on 16 vCPUs, summing to 1.9 h.", "r²SCAN DFPT permittivity and Born charges with their ground state (22 atoms, 32 k-points, further k-points of its own for the field's response): 13 s on 16 vCPUs (Intel Xeon).", "phonopy, phonon spectrum and thermal properties from given force constants (22 atoms): 8 s on 4 vCPUs (AMD EPYC).", "phonopy, phonon density of states from given force constants (22 atoms): 3 s on 4 vCPUs (AMD EPYC).", "phonopy, phonon dispersion from given force constants (22 atoms): 1 s on 4 vCPUs (AMD EPYC).", "Together these used 31 vCPU-hours."]}}